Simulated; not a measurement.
{"formula": "BaSrMg2F8", "space_group": "I-4", "property": "electric field gradients and quadrupole couplings", "method": {"name": "r²SCAN", "program": "dft", "known_error": "In our tests on 74 crystals, 83 quadrupole couplings of various elements lay typically 10% from the measured ones, and within 25% four times in five, though small ones can be far off."}, "notes": ["The gradients are for atoms at rest. Vzz is the tensor's principal value of largest size. A coupling is the size of eQVzz/h, for the isotope's tabulated quadrupole moment Q (Stone, IAEA, INDC(NDS)-0833, 2021). A site's number counts its element's sites in the structure's order.", "The remaining notes are on the crystal's structure and ground state.", "The gap of a halide in r²SCAN is typically 25 to 35% too narrow, by our tests."], "values": {"sites": {"Ba": {"Vzz_1e21_V_per_m2": -4.25, "asymmetry": 0.0, "isotope": "137Ba", "quadrupole_coupling_size_MHz": 24.3, "highest_NQR_line_MHz": 12.1}, "Sr": {"Vzz_1e21_V_per_m2": -1.48, "asymmetry": 0.0, "isotope": "87Sr", "quadrupole_coupling_size_MHz": 10.9, "highest_NQR_line_MHz": 1.81}, "Mg1": {"Vzz_1e21_V_per_m2": 0.53, "asymmetry": 0.0, "Vzz_axis": "along c", "isotope": "25Mg", "quadrupole_coupling_size_MHz": 2.56, "highest_NQR_line_MHz": 0.769}, "Mg2": {"Vzz_1e21_V_per_m2": 1.46, "asymmetry": 0.0, "Vzz_axis": "along c", "isotope": "25Mg", "quadrupole_coupling_size_MHz": 7.03, "highest_NQR_line_MHz": 2.11}, "F1": {"Vzz_1e21_V_per_m2": 3.04, "asymmetry": 0.07}, "F2": {"Vzz_1e21_V_per_m2": 2.76, "asymmetry": 0.5}}}, "structure": {"cell": {"a": 5.538, "c": 11.938}, "sites": [["Ba", "2a", 0, 0, 0], ["Sr", "2c", 0, 0.5, 0.25], ["Mg", "2b", 0, 0, 0.5], ["Mg", "2d", 0, 0.5, 0.75], ["F", "8g", 0.1442, 0.2478, 0.4137], ["F", "8g", 0.1668, 0.744, 0.8289]], "relaxed_in": "r²SCAN", "starting_structure": "a calculated one from the Alexandria database"}, "ground_state": {"method": "r²SCAN", "program": "dft", "energy_above_hull_meV_per_atom": 88, "magnetic_order": "none"}, "run_times": {"this_property": ["r²SCAN single point with electric field gradients (12 atoms, 200 k-points): 15 s on 4 vCPUs (AMD EPYC)."]}}